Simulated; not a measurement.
{"formula": "Ru2ZrAl", "space_group": "P4/mmm", "property": "Bader charges", "method": {"name": "r²SCAN, with Bader's analysis of the density", "program": "our DFT code", "known_error": "In our tests on over 100 crystals, our DFT code's and VASP's mean charges of an element differed by 0.01 e in the median, and by about 0.3 e at most, in perchlorates, where our DFT code's match a calculation with all the electrons."}, "notes": ["A Bader charge is not an oxidation state: in a salt it's usually smaller, and in an alloy it also counts how the atoms share the space.", "Our own script averages the atoms' charges, and gives any maximum of the density on a bond between two like atoms of a non-metal or metalloid to those atoms.", "Electrons between the atoms, as in an electride, count as an atom's unless the density has a maximum there."], "structure": {"cell": {"a": 4.378, "c": 3.189}, "sites": [["Ru", "2e", 0, 0.5, 0.5], ["Zr", "1a", 0, 0, 0], ["Al", "1c", 0.5, 0.5, 0]], "relaxed_in": "r²SCAN", "starting_structure": "a calculated one from the Open Quantum Materials Database"}, "values": {"mean_charges_e": {"Ru": -1.62, "Zr": 1.57, "Al": 1.66}, "mean_basin_volumes_Å3": {"Ru": 21.0, "Zr": 11.9, "Al": 7.1}}, "ground_state": {"method": "r²SCAN", "program": "our DFT code", "energy_above_hull_meV_per_atom": 2, "magnetic_order": "none"}, "run_times": {"this_property": ["Our DFT code, r²SCAN single point with Bader charges (4 atoms, 3,388 k-points): 18 s on 4 vCPUs (AMD EPYC)."]}}